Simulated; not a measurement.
{"formula": "Ca2BiIrO8", "space_group": "Cmmm", "property": "Seebeck coefficient against doping and temperature", "of": {"carriers": "holes"}, "method": {"name": "Boltzmann equation at a constant relaxation time, on HSE06's bands with spin–orbit coupling, as our own script fitted them to its levels and r²SCAN's", "program": "The DFT code and BoltzTraP2 26.3.1", "known_error": "In our tests on 16 doped crystals with gaps under 1 eV in r²SCAN, it missed 66 measured coefficients by 20 μV/K in the median, and nine in ten by under 70."}, "notes": ["BoltzTraP2 interpolated the bands from 152 k-points that symmetry leaves distinct, and misses further points near the edges by about 1 meV.", "Each mass is that of one parabolic band with as many holes and the same conductivity or Seebeck coefficient. Those are of the holes alone, and count the undoped crystal's own among them.", "The values without an axis are for grains of all orientations side by side.", "While one sign of carrier conducts, the coefficient depends on how the relaxation time changes with energy, and not on its length. The second set of values has scattering in proportion to the density of states, which in doped crystals missed measurements by more, nearly always falling short, and sometimes had the wrong sign.", "The highest power factor is sought among the dopings of 10¹⁷ to 10²¹ per cm³ that give the coefficient the carriers' own sign, and leave the Fermi level within 0.5 eV of the gap.", "Doping only moves the Fermi level in the static crystal's bands, which is crude at 10²¹ per cm³. Phonon drag and polarons are left out, and whether the crystal can be so doped or so heated isn't calculated."], "caution": "Some of these results are doubtful; see the notes after them.", "values": {"net_doping_per_cm3": [1e+18, 1e+19, 1e+20, 1e+21], "seebeck_coefficient_microvolt_per_K": {"300 K": [669, 471, 275, 95], "600 K": [738, 539, 341, 146], "900 K": [692, 570, 373, 175]}, "seebeck_coefficient_with_scattering_by_density_of_states_microvolt_per_K": {"300 K": [632, 435, 243, 85], "600 K": [714, 516, 319, 130], "900 K": [712, 548, 351, 153]}, "seebeck_coefficient_by_axis_microvolt_per_K": {"a": {"300 K": [678, 479, 283, 97], "600 K": [736, 537, 339, 138], "900 K": [694, 558, 360, 156]}, "b": {"300 K": [633, 434, 237, 50], "600 K": [691, 493, 295, 104], "900 K": [440, 534, 342, 156]}, "c": {"300 K": [669, 471, 275, 98], "600 K": [744, 546, 348, 156], "900 K": [716, 582, 385, 189]}}, "conductivity_over_relaxation_time_1e18_per_ohm_m_s": {"300 K": [0.014, 0.14, 1.4, 14], "600 K": [0.014, 0.14, 1.4, 14], "900 K": [0.017, 0.13, 1.3, 12]}, "conductivity_over_relaxation_time_by_axis_1e18_per_ohm_m_s": {"a": {"300 K": [0.017, 0.17, 1.8, 18], "600 K": [0.017, 0.17, 1.7, 17], "900 K": [0.02, 0.15, 1.5, 14]}, "b": {"300 K": [0.0034, 0.034, 0.33, 2.1], "600 K": [0.0023, 0.023, 0.23, 1.7], "900 K": [0.0027, 0.018, 0.17, 1.4]}, "c": {"300 K": [0.023, 0.23, 2.3, 22], "600 K": [0.022, 0.22, 2.2, 22], "900 K": [0.028, 0.22, 2.1, 21]}}, "undoped_seebeck_coefficient_microvolt_per_K": {"600 K": 734, "900 K": 571}, "undoped_seebeck_coefficient_with_scattering_by_density_of_states_microvolt_per_K": {"600 K": 1027, "900 K": 723}, "undoped_seebeck_coefficient_by_axis_microvolt_per_K": {"a": {"600 K": 847, "900 K": 612}, "b": {"600 K": -119, "900 K": -28}, "c": {"600 K": 808, "900 K": 629}}, "undoped_conductivity_over_relaxation_time_1e18_per_ohm_m_s": {"600 K": 0.0001, "900 K": 0.0087}, "undoped_conductivity_over_relaxation_time_by_axis_1e18_per_ohm_m_s": {"a": {"600 K": 0.00012, "900 K": 0.01}, "b": {"600 K": 3e-05, "900 K": 0.002}, "c": {"600 K": 0.00016, "900 K": 0.014}}, "undoped_carriers_of_each_sign_per_cm3": {"600 K": 6000000000000000.0, "900 K": 5.7e+17}, "fermi_level_below_the_valence_band_top_eV": {"300 K": [-0.14, -0.08, -0.01, 0.09], "600 K": [-0.33, -0.21, -0.08, 0.07], "900 K": [-0.51, -0.35, -0.17, 0.04]}, "conductivity_mass_in_electron_masses": {"300 K": [1.9, 1.9, 1.9, 2.0], "600 K": [2.0, 2.0, 2.0, 2.1], "900 K": [2.2, 2.2, 2.2, 2.3]}, "seebeck_mass_in_electron_masses": {"300 K": [3.9, 3.9, 3.9, 3.4], "600 K": [3.3, 3.3, 3.3, 2.9], "900 K": [2.8, 2.8, 2.8, 2.6]}, "highest_power_factor_over_relaxation_time_1e10_W_per_m_K2_s": {"300 K": 15, "600 K": 30, "900 K": 38}, "doping_at_that_power_factor_per_cm3": {"300 K": 4e+20, "600 K": 7e+20, "900 K": 9e+20}, "seebeck_coefficient_at_that_power_factor_microvolt_per_K": {"300 K": 154, "600 K": 172, "900 K": 182}, "gap_of_these_bands_eV": 1.25}, "structure": {"cell": {"a": 7.019, "b": 7.233, "c": 6.576}, "sites": [["Ca", "4k", 0, 0, 0.2511], ["Bi", "2b", 0.5, 0, 0], ["Ir", "2c", 0.5, 0, 0.5], ["O", "4g", 0.2117, 0, 0], ["O", "4h", 0.2445, 0, 0.5], ["O", "8n", 0, 0.3232, 0.2778]], "relaxed_in": "r²SCAN", "starting_structure": "a calculated one from the Alexandria database"}, "ground_state": {"method": "r²SCAN", "program": "dft", "energy_above_hull_meV_per_atom": 89, "magnetic_order": "none"}, "notes_on_the_results": {"notes": ["The bands are r²SCAN's, corrected by a fit to HSE06's own levels at 42 k-points. Near the edges the fit misses a point that is left out of it by about 6 meV, on average.", "The bands have a gap of 1.25 eV, against a gap of 0.46 eV in r²SCAN with spin–orbit coupling.", "Within 0.3 eV of their top, the valence bands have maxima at the zone-boundary point k = (0.5, 0.5, 0) (2 valleys). Here k is in the reciprocal axes of the conventional cell. Valleys with a barrier of under 15 meV between them count as one.", "The undoped crystal's own electrons and holes change the coefficient by 10 μV/K or more up to 10¹⁸ per cm³ at 900 K, and the second set's often at heavier doping and lower temperature too. Those values hang on the gap, and on giving electrons and holes the same relaxation time.", "The undoped values hang on the gap, and the coefficient above all on the assumption that electrons and holes have the same relaxation time. At 600 K they hold only for a perfect crystal, since a real one's defects can outnumber so few carriers. At 600 K the coefficient can be tens of μV/K off, since the sums count no state over 18 kT from the Fermi level. At 300 K the gap is too wide for the sums to give them.", "The remaining notes are on the crystal's structure and ground state.", "In r²SCAN, a gap as narrow as this crystal's is often half the real one, or less."]}, "run_times": {"this_property": ["r²SCAN+SOC single point with band energies, 4 runs (12 atoms, 96 k-points): from 15 s (bands at 12 k-points) to 47 s (bands at 131 k-points) on 16 vCPUs (Intel Xeon), summing to 96 s.", "Gaussian-process model of a hybrid's correction to the bands, 3 runs: 1 s each on 4 vCPUs (AMD EPYC), summing to 3 s.", "HSE06+SOC single point with band energies, 2 runs (12 atoms, 32 k-points, light settings): 1.7 min (bands at 12 k-points) and 2.0 min (bands at 18 k-points) on 16 vCPUs (Intel Xeon).", "BoltzTraP2, band interpolation and Boltzmann transport (12 atoms, 9 bands, 152 irreducible k-points): 2 s on 4 vCPUs (AMD EPYC).", "BoltzTraP2, band interpolation and search for valleys (12 atoms, 9 bands, 152 irreducible k-points): 1 s on 4 vCPUs (AMD EPYC).", "Together these used 84 vCPU-minutes."]}}